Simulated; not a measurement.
{"formula": "K3Y3SnS8", "space_group": "R-3m", "property": "refractive index and optical absorption", "method": {"name": "r²SCAN+rVV10 by independent particles, moved to HSE06's gap, without excitons, local fields, phonons or spin–orbit coupling", "program": "dft", "known_error": "In our tests on 54 crystals with direct gaps over 1.2 eV, it missed the refractive index measured below the gap by 3% on average, while Abbe numbers were about a quarter too high, and absorption near the edge was often only half the measured."}, "notes": ["The onsets share the error of HSE06's gap. In our tests on 150 semiconductors to which it gave 1 to 4 eV, HSE06 missed the measured gap by 0.3 eV on average, and was up to about 1 eV too narrow in ionic ones."], "caution": "Some of these results are doubtful; see the notes after them.", "structure": {"cell": {"a": 7.899, "c": 22.209}, "sites": [["K", "9d", 0.5, 0, 0.5], ["Y", "9e", 0.5, 0, 0], ["Sn", "3a", 0, 0, 0], ["S", "6c", 0, 0, 0.2659], ["S", "18h", 0.1582, 0.8418, 0.0656]], "relaxed_in": "r²SCAN+rVV10", "starting_structure": "a calculated one from the Alexandria database"}, "values": {"refractive_index_at_long_wavelengths": 2.2, "electronic_permittivity": 4.83, "refractive_index_at_589_nm": 2.32, "refractive_index_at_589_nm_by_polarisation": {"across c": 2.37, "along c": 2.21}, "birefringence_at_long_wavelengths": 0.156, "birefringence_at_589_nm": 0.154, "abbe_number": null, "onset_of_direct_absorption_at_1_per_μm_eV": 1.84, "onset_above_band_gap_eV": 0.16, "onset_of_direct_absorption_at_10_per_μm_eV": 3.41, "direct_absorption_at_589_nm_per_μm": 1.5, "efficiency_of_an_ideal_solar_cell_0.5_μm_thick_by_direct_absorption_percent": 21.9}, "ground_state": {"method": "r²SCAN+rVV10", "program": "dft", "energy_above_hull_meV_per_atom": 25, "magnetic_order": "none"}, "notes_on_the_results": {"notes": ["Every transition is moved up by 0.60 eV, which makes the least direct gap 1.68 eV, as in HSE06. That is also its band gap.", "The transition across r²SCAN+rVV10's least direct gap, at Γ, is weak: its Kane energy 2|p|²/m is 0.41 eV, as a mean over polarisations (0.62 across c and 0.00 along c). That is summed over the 2 transitions within about 0.03 eV of the lowest. The first transition at that point whose mean Kane energy is 1 eV or more lies 1.25 eV higher.", "Some polarisation reaches 1 per μm at 1.75 eV, and at 2.18 eV all of them do, a spread of 0.43 eV. By axis, it is first reached at 1.75 eV across c and 2.18 eV along c. In between, the strongest absorption falls back to 1.7 per μm, at 2.18 eV.", "Up to 9 eV, the mean ε₂, smoothed by 0.1 eV, has peaks of 1.6 at 3.6 eV and 8.3 at 7.1 eV.", "Light of 589 nm lies above the direct gap, so the index there is the real part of a complex one, which we haven't tested and which can change fast with the wavelength. The mean index rises by 0.0620 from 656 to 486 nm, for an Abbe number of 21.2, which doesn't count, since the crystal absorbs at or near those wavelengths.", "Sunlight (AM1.5G) offers 23.1 mA/cm² above the band gap of 1.68 eV, of which a film 500 nm thick on a mirror, with no reflection at its front, absorbs 17.3. With only the radiative loss of a perfect absorber with that gap, a film's efficiency would be 21.9%.", "The remaining notes are on the crystal's structure and ground state.", "At its size, the gap in r²SCAN+rVV10 is typically 20 to 40% too narrow, by our tests, and can be under half the real one."]}, "run_times": {"this_property": ["HSE06 single point with band energies (15 atoms, 50 k-points, bands at 2 k-points): 62 s on 16 vCPUs (Intel Xeon).", "r²SCAN+rVV10 single point with independent-particle optics (15 atoms, 50 k-points, 148 bands, k·p interpolation between the k-points): 89 s on 4 vCPUs (Intel Xeon).", "r²SCAN+rVV10 single point with independent-particle optics (15 atoms, 50 k-points, 1 k-point for the optics, 39 empty bands): 45 s on 4 vCPUs (Intel Xeon).", "Together these used 25 vCPU-minutes."]}}